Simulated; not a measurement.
{"fragment": "PF3", "formula": "PF3", "covered_by": "Al(CH3)*, 6 in the cell, or 5.9 a nm²", "face": "RhAl(110)", "about": "Part of a network of reactions for the thermal atomic layer deposition of RhAl on itself. The slab was cut from the crystal at rev-vdW-DF2's lattice (a = 2.990 Å), and is 6.4 Å thick, with its lowest 50% of atoms held and Al and Rh outermost. In rev-vdW-DF2 it had the lowest surface energy of 8 endings of 5 low-index faces that aren't polar, each in its smallest cell, at chemical potentials midway between those of the film's equilibria with its two neighbouring solids. In rev-vdW-DF2's tests of this slab with Cl, CO and an adatom, a finer k-mesh than the energies' moved an energy of adsorption by up to 0.04 eV (2.3%), a wider cell (where the site was the same) by 0.009 eV (0.5%), and more held layers by 0.06 eV (3.7%), where the percentages are of those energies' mean size.", "method": "Plane-wave PAW DFT in our DFT code. rev-vdW-DF2 made the structures and vibrations, from starts that learned potentials proposed, and r²SCAN+rVV10, optB88-vdW and RPBE are single points on those structures. optB88-vdW is close kin to rev-vdW-DF2, so their agreement shows little. RPBE has no dispersion, so it binds large fragments too weakly, to the slab and to each other. A star marks what is adsorbed. Energies are electronic, with no zero-point energy unless they say so. PET-MAD ran with D3 dispersion. The slab is Al32Rh32, with its lowest 32 atoms held, in a cell of 1.01 nm² by 25 Å, with a dipole correction. Its k-mesh is 2×2 shifted for structures and 3×3 for energies, which are extrapolated from a Gaussian smearing of 0.2 eV. Each energy had a search for lower electronic states. rev-vdW-DF2's also tested for a magnet, and the other methods have spin only where it found one. In a bond or a structure the slab's atoms are marked (s) and the layer's (l), and z is from the slab's highest atom under the layer alone. Atoms count as bonded within 1.22 times the sum of their covalent radii plus 0.1 Å, and hollows of different stacking aren't told apart. Wavenumbers are with the slab held still, so by the reduced mass the stretch of a bond to one of its atoms is too low, by up to about half where that atom is much the lighter. The layer is held still too, so the stretch of a heavy atom's bond to one of its light atoms can be several times too low. The layer's copies are spectators, and whatever the equation names is added to them. Every structure has that same count, which stay whole on the slab but are arranged anew, and its energy is taken against the layer alone, as its own search arranged it, which needn't be the lowest way. What is added can squeeze the spectators into the rest of a small cell, which can cost more than on a wide face at this coverage. Only a metal atom that is added, bare or in a complex, may bond to spectators, and not if one of its ligands is their like. Any other bond to one counts as another species, and so as another step. Whether such a layer would form, or last at a process's temperature, isn't tested here.", "the_layer_alone_in_rev-vdW-DF2": {"copies_by_their_bonds": {"Al to 2 Al and 2 Rh": 6}}, "known_errors": ["Against 9 binding energies of H, O and small molecules on Ru, Rh and Ir, derived from measurements, the mean absolute error was 0.33 eV (29% of the mean size) in rev-vdW-DF2, 0.49 (43%) in r²SCAN+rVV10, 0.33 (29%) in optB88-vdW and 0.29 (25%) in RPBE. In rev-vdW-DF2, all of them were too strong. RPBE's error is mostly that of NH₃ and two alkanes, which it binds too weakly or not at all. In rev-vdW-DF2, 7 differences between them of over 0.2 eV (0.61 on average) were 25% off, and 100% had the right sign. So rev-vdW-DF2 missed our pass mark (0.2 eV and 25%, with differences under 50% off and 85% right in sign). Trends between faces are barely tested. No measured case had a halogen, a precursor or a large ligand, or was on Mo or a compound.", "That check is of clean faces. Among spectators only two values were checked, water's binding among O on Ru and CO's barrier to burning among O on Rh (with 0.44 of a layer, against the measured 0.5), and the mean absolute error was 0.18 eV (20% of the mean size) in rev-vdW-DF2, 0.33 (37%) in r²SCAN+rVV10, 0.18 (21%) in optB88-vdW and 0.27 (30%) in RPBE. These are too few for a pass.", "A lower arrangement may exist. A fragment that is no step's reactant has seldom had such a start.", "Of 161 random states and tops on covered faces, a search twice as long from another seed found one lower by over 0.1 eV for 29 (18%), by 1.12 eV at most, and only a higher one for 25. It found one for 1 of the 2 that had none.", "In 14 random cases with no spin in the narrower cells, VASP's r²SCAN+rVV10 gave the saddles' heights over their two ends within 0.008 eV of this program's on average (1.0% of their mean size), and 0.04 eV at worst."], "search": "The learned potential PET-MAD relaxed 72 starts, and then 32 changes to the lowest. Some were set aside, as it bonded to a spectator (14 starts); it left the surface (1 start); it broke up (1 start). Another learned potential relaxed the lowest again. DFT relaxed 2 of the proposed structures.", "reaction": "PF3(g) → PF3*", "its_energy_eV": {"covered": {"rev-vdW-DF2": -0.9, "r²SCAN+rVV10": -1.37, "optB88-vdW": -0.88, "RPBE": 0.25, "range": "1.62 eV, 191% of their mean size (0.49 eV without RPBE)", "signs": "differ, but only by RPBE's"}, "clean": {"rev-vdW-DF2": -1.74, "r²SCAN+rVV10": -2.14, "optB88-vdW": -1.7, "RPBE": -1.19}}, "rise_from_the_clean_face_eV": {"rev-vdW-DF2": 0.84, "r²SCAN+rVV10": 0.77, "optB88-vdW": 0.82, "RPBE": 1.45, "range": "0.68 eV, 70% of their mean size (0.07 eV without RPBE)", "signs": "agree"}, "in_rev-vdW-DF2": {"bonded": "P to 1 Rh", "bonded_on_the_clean_face": "P to 1 Rh", "bonds_to_the_slab_Å": {"P2–Rh(s)": [2.15]}, "own_bonds_Å": {"F1–P2": 1.61, "P2–F3": 1.59, "P2–F4": 1.6}, "bader_charge_e": -0.18, "bader_charges_e": {"F1": -0.83, "P2": 2.28, "F3": -0.81, "F4": -0.82}, "work_function_eV": {"the_layer_alone": 3.98, "with_it": 4.07}, "wavenumbers_cm-1": "43 66 79 192 197 210 349 350 492 722 750 775", "to_the_nearest_spectators_Å": ["F1–H(l) 2.55", "F1–H(l) 3.01", "F4–Al(l) 3.18"], "structure_Å": "F1 0.00 0.00 2.90; P2 1.42 -0.02 2.14; F3 2.10 1.05 3.11; F4 1.97 -1.29 2.94; Rh(s) 1.59 0.11 0.00; H(l) -0.55 2.22 4.04; H(l) -2.59 -1.19 3.87; Al(l) 4.07 -3.45 1.91"}, "run_times": ["a search for a fragment's layers with the learned potential PET-MAD (124 atoms): 4,062 s on 16 vCPUs (AMD EPYC).", "anneals by molecular dynamics, and relaxations with a learned potential, and not DFT (94 atoms): 53 s on one shared H100.", "relaxations with a learned potential, and not DFT, 2 runs (94 to 98 atoms): 1 to 2 s each on one shared H100.", "rev-vdW-DF2 relaxation of a slab in our DFT code, 7 runs (94 to 98 atoms): 95 to 203 s each on 16 vCPUs (AMD EPYC, Intel Xeon).", "rev-vdW-DF2 single point on a slab in our DFT code, with a search for lower electronic states, 3 runs (94 to 98 atoms): 23 to 304 s each on 16 vCPUs (AMD EPYC, Intel Xeon).", "a search for a fragment's poses with the learned potential PET-MAD (68 atoms): 259 s on 16 vCPUs (AMD EPYC).", "a search for a fragment's poses among spectators with the learned potential PET-MAD (98 atoms): 408 s on 16 vCPUs (AMD EPYC).", "r²SCAN+rVV10 single point on a slab in our DFT code, with a search for lower electronic states, 2 runs (94 to 98 atoms): 149 to 229 s each on 16 vCPUs (AMD EPYC, Intel Xeon).", "optB88-vdW single point on a slab in our DFT code, with a search for lower electronic states, 2 runs (94 to 98 atoms): 48 s each on 16 vCPUs (AMD EPYC, Intel Xeon).", "RPBE single point on a slab in our DFT code, with a search for lower electronic states, 2 runs (94 to 98 atoms): 44 to 91 s each on 16 vCPUs (AMD EPYC, Intel Xeon).", "rev-vdW-DF2 force constants of an adsorbate by finite differences in our DFT code (98 atoms): 292 s on 16 vCPUs (AMD EPYC)."]}